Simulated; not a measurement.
{"formula": "Dy2Pd2Cd", "space_group": "P4/mbm", "property": "Bader charges", "method": {"name": "r²SCAN, with Bader's analysis of the density", "program": "our DFT code", "known_error": "In our tests on ten compounds of lanthanides with 4f in the core, our DFT code's charge on the lanthanide was 0.03 to 0.08 e higher than VASP's, and no other element's differed by more."}, "notes": ["A Bader charge is not an oxidation state: in a salt it's usually smaller, and in an alloy it also counts how the atoms share the space.", "Our own script averages the atoms' charges, and gives any maximum of the density on a bond between two like atoms of a non-metal or metalloid to those atoms.", "Electrons between the atoms, as in an electride, count as an atom's unless the density has a maximum there.", "The remaining notes are on the crystal's structure and ground state.", "Dy is calculated as trivalent, with its 4f electrons held in the core, so their moment and levels are left out. Its PAW file is pslibrary's, regenerated with an added f projector that was set by agreement with VASP."], "structure": {"cell": {"a": 7.652, "c": 3.695}, "sites": [["Dy", "4g", 0.1724, 0.6724, 0], ["Pd", "4h", 0.3711, 0.8711, 0.5], ["Cd", "2b", 0, 0, 0.5]], "relaxed_in": "r²SCAN", "starting_structure": "a calculated one from the Materials Project"}, "values": {"mean_charges_e": {"Dy": 1.56, "Pd": -1.34, "Cd": -0.45}, "mean_basin_volumes_Å3": {"Dy": 17.0, "Pd": 24.3, "Cd": 25.5}}, "ground_state": {"method": "r²SCAN", "program": "our DFT code", "energy_above_hull_meV_per_atom": 0, "magnetic_order_without_4f_moments": "none"}, "run_times": {"this_property": ["Our DFT code, r²SCAN single point with Bader charges (10 atoms, 400 k-points): 33 s on 4 vCPUs (AMD EPYC)."]}}